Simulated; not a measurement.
{"formula": "SiC", "space_group": "P6_3mc", "property": "point defect", "of": {"defect": "interstitial H"}, "method": {"name": "r²SCAN supercell at one k-point, searched from several starting structures in PBEsol, corrected for its size, and set against HSE06's band edges, with the energies of the states that are stable or nearly so from a larger supercell of 228 atoms", "program": "VASP 6.6.1, with our DFT code for the band edges and the permittivity, and pydefect 0.10.1 for the correction", "known_error": "Hydrogen's levels were 0.07 eV from measured ones on average in eight semiconductors; formation energies were 0.5 eV off for Schottky and Frenkel pairs, nearly all in halides, and a like calculation of neutral oxygen vacancies was 0.8 eV off; those tests had no larger supercell."}, "notes": ["Charges from +1 to −1 were calculated, in a supercell of 108 atoms whose images lie 9.2 Å apart. There, at one mean-value k-point, away from Γ, VASP relaxed 23 defect structures with PBEsol, and then, with r²SCAN, the best at each charge that the defect held. A relaxation stops, often at its first step in the second functional, once it is predicted to gain under 4 meV more in the first or 8 meV in the second, and that gain is counted. One that runs out of steps may have up to 50 meV left. The size correction (after Kumagai and Oba) uses a static permittivity of 9.8 to 10.2 by axis.", "H₂ is taken as no richer than at 1000 K and 1 bar, and all else is at 0 K.", "Only its likeliest places were calculated, so a lower one may have been missed. Only the nearest neighbours are listed, so longer bonds may be left out. HSE06 often makes so wide a gap too narrow, by a few tenths of an eV or, in the widest, by over 2 eV, so levels may lie further from one edge or both than is given, and one just inside the true gap may be missed. The edges' error also passes into the formation energies of charged states, and of those with a shallow or localised carrier.", "The remaining notes are on the crystal's structure and ground state.", "The gap in r²SCAN is typically 20 to 30% too narrow, by our tests."], "caution": "The crystal's structure or ground state is in some doubt; see the notes after the results.", "values": {"host_band_gap_eV": 2.92, "stable_charges": [1, -1], "transition_levels": [{"charges": "+1/-1", "above_valence_band_eV": 1.8, "below_conduction_band_eV": 1.12}], "formation_energy_with_fermi_level_at_valence_band_top_eV": {"+1": 1.31, "0": 3.68, "-1": 4.91}, "formation_energy_with_fermi_level_in_mid_gap_eV": 2.77, "growth_for_these_energies": {"favours_the_defect": "most", "chemical_potentials_from_elements_at_0_K_eV": {"H": -0.71}, "in_equilibrium_with": ["H₂ gas at 1000 K and 1 bar"]}}, "structure": {"cell": {"a": 3.078, "c": 15.106}, "sites": [["Si", "2a", 0, 0, 0], ["Si", "2b", "1/3", "2/3", 0.1668], ["Si", "2b", "1/3", "2/3", 0.8333], ["C", "2a", 0, 0, 0.3746], ["C", "2b", "1/3", "2/3", 0.0418], ["C", "2b", "1/3", "2/3", 0.7083]], "relaxed_in": "r²SCAN", "starting_structure": "a measured one from the Crystallography Open Database"}, "ground_state": {"method": "r²SCAN", "program": "our DFT code", "energy_above_hull_meV_per_atom": 0, "magnetic_order": "none"}, "notes_on_the_results": {"notes": ["Aligned by the mean electrostatic potential, HSE06's valence-band top lies 0.49 eV below r²SCAN's, and its conduction-band bottom 0.03 eV above r²SCAN's, whose gap is 2.40 eV with the supercell's settings. Unless it is said below, a deep level stays put while those edges move, so its depth changes by that edge's shift.", "With r²SCAN, VASP also relaxed the states that are stable or nearly so in a larger supercell, of 228 atoms whose images lie 13.4 Å apart, and corrected them likewise. That changed their energies by −0.01 eV at +1, 0.00 eV at 0 and −0.01 eV at −1. The results include those changes, while the structures and any other state's energy are the first cell's. Counting from the valence-band top, the first cell alone gave (+1/−1) at 1.80 eV.", "The level (+1/−1) takes more than one electron at once (negative U), and there the charge 0 lies 0.57 eV higher.", "At a charge of +1, it has 1 C at 1.12 Å. At a charge of −1, it has 4 Si at 1.82 Å.", "The remaining notes are on the crystal's structure and ground state.", "One structure of this formula that might lie lower, SiC (a second form in space group R3m, with 98 atoms in its primitive cell), went uncalculated, so the energy above the hull may be too low."]}, "run_times": {"this_property": ["Our DFT code, r²SCAN single point (12 atoms, 128 k-points): 3 s on 4 vCPUs (AMD EPYC).", "Our DFT code, HSE06 single point (12 atoms, 128 k-points): 12 s on 16 vCPUs (AMD EPYC).", "Our DFT code, r²SCAN single point with band energies (12 atoms, 200 k-points, bands at 4 k-points): 6 s on 4 vCPUs (AMD EPYC).", "Our DFT code, r²SCAN DFPT Γ-point phonons, permittivity and Born charges with their ground state (12 atoms, 128 k-points, 128-point k-mesh for the density and further k-points of its own for the field's response): 23 s on 16 vCPUs (AMD EPYC).", "pydefect, finite-size charge corrections, 24 runs: 2 to 4 s each on 4 vCPUs (Intel Xeon), summing to 57 s.", "Its runs, timed or not, include those on the perfect crystal, and any on an element, but not those behind its hull of competing phases."]}}